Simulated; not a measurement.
{"formula": "Na3MoO3N", "space_group": "Pmn2_1", "property": "band gap", "method": {"name": "HSE06, without phonons or spin–orbit coupling, but for the values that name the coupling", "program": "dft"}, "notes": ["HSE06's band edges were sought on its k-mesh, at points where the ground state's bands lie at or near their edges, and where its own levels pointed to a narrower gap. So a place that symmetry doesn't fix is usually taken from those bands, and is only rough.", "Coordinates of k are in the reciprocal axes of the conventional cell."], "structure": {"cell": {"a": 7.281, "b": 6.204, "c": 5.554}, "sites": [["Na", "2a", 0, 0.1697, 0], ["Na", "4b", 0.2433, 0.329, 0.4977], ["Mo", "2a", 0, 0.8282, 0.4869], ["O", "2a", 0, 0.1101, 0.585], ["O", "4b", 0.208, 0.6875, 0.5868], ["N", "2a", 0, 0.8251, 0.1758]], "relaxed_in": "r²SCAN", "starting_structure": "a measured one from the Crystallography Open Database"}, "values": {"band_gap_eV": 5.06, "gap_type": "indirect", "valence_top_at": "near k = (0, 0.5, 0.3)", "conduction_bottom_at": "Γ", "least_direct_gap_eV": 5.22, "least_direct_gap_at": "near k = (0, 0.5, 0.37)", "band_gap_with_spin_orbit_eV": 5.06}, "ground_state": {"method": "r²SCAN", "program": "dft", "energy_above_hull_meV_per_atom": 0, "band_gap_eV": 4.16, "magnetic_order": "none"}, "notes_on_the_results": {"notes": ["Spin–orbit coupling doesn't change the gap in r²SCAN on this structure, and so is taken not to change HSE06's."], "on_the_method": {"known_error": "In our tests on 35 oxides of early transition metals to which it gave over 4 eV, HSE06's gap was always wider than the measured one, mostly an edge of absorption, by 1.0 eV on average."}}, "run_times": {"this_property": ["HSE06 single point with band energies (16 atoms, 24 k-points, bands at 8 k-points): 20 s on 16 vCPUs (AMD EPYC).", "r²SCAN+SOC single point with band energies (16 atoms, 36 k-points, with a search for the band edges over many further k-points): 35 s on 16 vCPUs (AMD EPYC).", "Together these used 15 vCPU-minutes.", "Of these, the runs added for a study of the band edges with spin–orbit coupling (methods run: r²SCAN+SOC) used 9.3 vCPU-minutes.", "A calculation may also rest on runs that weren't added for it."]}}